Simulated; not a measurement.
{"formula": "C9H4Ag2N2O3", "space_group": "C2/c", "property": "orbital make-up of the electronic states", "method": {"name": "r²SCAN+rVV10, with Löwdin's projections of the states", "program": "our DFT code", "known_error": "In our tests on 61 crystals, our DFT code and VASP agreed within 0.05 eV on a centre and 1 point on a share nine times in ten, but another choice of orbitals often changes a share by 10 to 60% of itself, and typically moves a centre by 0.1 eV, or by 0.3 for an early metal's d and 0.7 for a metal's p."}, "notes": ["Our DFT code projects the states on free atoms' orbitals, made orthogonal by Löwdin's method, and our own script averages over energy, so counts and shares are approximate.", "A shell's centre is the mean energy of the middle 80% of its filled states, over all its element's atoms, and its marks are the means around their 10% and 90% points. Its count includes its share of the bonds, so a formally empty shell has one too.", "What a shell has below the lowest energy that is counted, as in the 2s bands of N, O and F, is left out, so its count can be short.", "Energies are from the valence-band top, and states are counted down to −12 eV. A shell may have gaps between its marks, so its centre is a mean and needn't be a level. Weight in a distant band can pull a mark far out, and the centre too.", "The shares of the highest filled and the lowest empty state are means over any states that are degenerate with them. Those within 0.3 eV can differ, since a flatter band nearby can outweigh that state.", "The rest of the states lies in shells that aren't named, such as most elements' outer s, or in no orbital, as between the atoms. Most metals' empty p shells aren't projected on, so their neighbours' counts and shares take in part of that weight.", "The remaining notes are on the crystal's structure and ground state.", "r²SCAN+rVV10 puts Cu's and Ag's filled d levels too high, so such a compound's gap is typically 0.6 to 1.1 eV too narrow, and can close."], "caution": "The crystal's structure or ground state is in some doubt; see the notes after the results.", "values": {"filled_shells": {"Ag 4d": {"electrons_per_atom": 9.8, "centre_eV": -2.73, "lower_mark_eV": -4.7, "upper_mark_eV": -1.1}, "C 2p": {"electrons_per_atom": 2.7, "centre_eV": -5.09, "lower_mark_eV": -9.2, "upper_mark_eV": -1.6}, "O 2p": {"electrons_per_atom": 4.5, "centre_eV": -3.74, "lower_mark_eV": -8.8, "upper_mark_eV": -0.8}, "N 2p": {"electrons_per_atom": 2.7, "centre_eV": -6.0, "lower_mark_eV": -8.5, "upper_mark_eV": -3.0}, "H 1s": {"electrons_per_atom": 0.7, "centre_eV": -6.25, "lower_mark_eV": -9.7, "upper_mark_eV": -4.0}}, "shares_within_0.3_eV_of_the_valence_band_top_percent": {"Ag 4d": 37, "O 2p": 35, "C 2p": 20, "the rest": 8}, "shares_within_0.3_eV_of_the_conduction_band_bottom_percent": {"C 2p": 67, "Ag 4d": 4, "O 2p": 3, "N 2p": 1, "the rest": 26}, "shares_of_the_highest_filled_state_percent": {"Ag 4d": 42, "C 2p": 27, "O 2p": 17, "the rest": 14}, "shares_of_the_lowest_empty_state_percent": {"C 2p": 67, "Ag 4d": 4, "O 2p": 3, "N 2p": 1, "the rest": 26}}, "structure": {"cell": {"a": 13.42, "b": 22.439, "c": 7.23, "beta": 112.33}, "sites": [["Ag", "4a", 0, 0, 0], ["Ag", "4e", 0, 0.1034, 0.25], ["Ag", "8f", 0.1731, 0.0378, 0.8471], ["C", "8f", 0.0251, 0.3793, 0.5117], ["C", "8f", 0.0368, 0.318, 0.5484], ["C", "8f", 0.0718, 0.4083, 0.0051], ["C", "8f", 0.109, 0.4137, 0.4988], ["C", "8f", 0.1352, 0.2916, 0.5782], ["C", "8f", 0.1392, 0.047, 0.5171], ["C", "8f", 0.2079, 0.079, 0.4893], ["C", "8f", 0.2072, 0.3864, 0.5262], ["C", "8f", 0.2199, 0.325, 0.5687], ["O", "8f", 0.0448, 0.1878, 0.077], ["O", "8f", 0.1148, 0.1054, 0.0288], ["O", "8f", 0.1244, 0.1854, 0.865], ["N", "8f", 0.0947, 0.1608, 0.9867], ["N", "8f", 0.1484, 0.4333, 0.0109], ["H", "8f", 0.0291, 0.2913, 0.9452], ["H", "8f", 0.099, 0.4611, 0.4702], ["H", "8f", 0.1448, 0.2445, 0.6128], ["H", "8f", 0.2025, 0.1953, 0.4028]], "relaxed_in": "r²SCAN+rVV10", "starting_structure": "a measured one from the Crystallography Open Database"}, "ground_state": {"method": "r²SCAN+rVV10", "program": "our DFT code", "energy_above_hull_meV_per_atom": 589, "magnetic_order": "none"}, "notes_on_the_results": {"notes": ["The remaining notes are on the crystal's structure and ground state.", "The crystal's relaxation moved far from the starting structure."]}, "run_times": {"this_property": ["Our DFT code, r²SCAN+rVV10 single point with density of states (80 atoms, 4×4×4 k-mesh, 8×8×8 k-mesh for the density of states): 15 min on 16 vCPUs (Intel Xeon)."]}}